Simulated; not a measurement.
{"material": "amorphous SiO₂/largely crystalline HfO₂ with an oxide layer of 75% Mo and 25% Te", "family": "dipole layers between amorphous silica and largely crystalline hafnia", "design": {"dopant": "Te", "codopant": "Mo", "share": 75}, "added_cations_1e14_per_cm2": {"Mo": 5.44, "Te": 1.81}, "method": "Learned potentials made this structure. NEP89 quenched the two films, and PET-MAD relaxed them, and then, with every mass set to 25 u, melted the middle of the stack at 5000 K, held it at 3200 K for 4.5 ps, cooled it to 1400 K in 9 ps and then to 100 K, and relaxed it. r²SCAN at 500 eV (PAW, Γ point, dipole correction) then relaxed it for up to 12 steps, towards 0.12 eV/Å. Atoms tagged 0 stayed where the potentials put them, and those tagged 2 moved as one body. The undoped stacks' and crystalline oxides' values were calculated beforehand in the DFT code, with the same PAW files. A threshold shift is the vacuum step of a blank, which is the same stack with a layer of HfO₂, less this stack's.", "check_against_measurements": "This method missed its check: for six elements, differences between mean shifts were 0.32 V off, where 0.25 was allowed and predicting no change gives 0.44. That supports a large change's direction, and not its size. The other quantities are unchecked. No measured shift was compared for Mo. No measured shift was compared for Te.", "limits": "There is no silicon channel, gate metal or fixed charge, and the layer was put at the interface by hand. The potentials have no explicit long-range electrostatics. PET-MAD's energies favour large dipoles more than r²SCAN's do, so it probably exaggerates differences between layers. The slab's free faces can set its gap. The melt's height is fixed by an assumed volume for each oxide, which the added thickness mostly repeats.", "note": "This is one small glass. Its step scatters from glass to glass by 0.6 to 1.2 V, depending on the layer, so only the mean of many is a prediction. A state's shares are as the DFT code divides it among the atoms, and another division would give other shares.", "zero_of_the_shifts": "The blank only adds HfO₂ to HfO₂, which should shift nothing, yet its vacuum step lies 0.26 ± 0.05 V from that of the stack with no layer, for an unknown cause. So the zero of these shifts is unsure by about that much, and those from the blank were mostly more negative than the measured ones.", "threshold_shift_of_all_cells_V": {"mean": -0.479, "standard_error": 0.072, "cells": 123, "mean_from_the_stack_with_no_layer": -0.195}, "r2SCAN": {"vacuum_step_hafnia_less_silica_eV": -0.903, "slab_gap_eV": 2.537, "highest_filled_state_shares": {"Si": 0.0, "O": 0.95, "Hf": 0.05, "Mo": 0.0, "Te": 0.0}, "lowest_empty_state_shares": {"Si": 0.02, "O": 0.38, "Hf": 0.0, "Mo": 0.6, "Te": 0.0}, "threshold_shift_V": -0.93, "largest_force_left_eV_per_angstrom": 1.142, "dopants": {"Mo": {"effective_coordination_number": 3.89, "oxygen_bond_angstrom": 1.789, "share_of_its_oxygens_on_Si": 0.29, "share_of_its_oxygens_on_Hf": 0.21}, "Te": {"effective_coordination_number": 2.87, "oxygen_bond_angstrom": 1.87, "share_of_its_oxygens_on_Si": 0.5, "share_of_its_oxygens_on_Hf": 0.17}}, "Si_O_Si_bridges": 42, "oxygens_on_one_Si": 12, "O_O_bonds": 0}, "structure_from_the_learned_potentials": {"cell_angstrom": [10.5, 10.5, 31.0], "elements": "Si O O O O Si O Si O O O O O O O O Si O O O O Si Si O Si Si Si Si O O O O O O O O O Si O O O Si Si O O O Si O Si Si Si Si O O Si O O O O O O O Si Si O O Si Si O Si O O Hf O O O Hf O O Hf O Hf Hf Hf O O O Hf Hf Hf O O O O O O O O O O O Hf O Hf Hf O O O Hf Hf O Hf O Hf O O O O O Hf Hf O O O O O Hf O O O O Hf Hf O Hf O O O O O O O Hf Hf Mo O O Te Mo O O O Mo O O Mo O O O Mo O O O O O O O Te O O O O O Mo", "tags": "111110011001101000000000011101110111111111001001100110110110101100000001212111111121211212121212122122221121111111212222212221112212211122221222111111111111111111111111111111", "positions_angstrom": [[1.652, 9.324, 11.533], [7.083, 2.834, 13.129], [9.562, 6.961, 13.87], [2.092, 7.718, 11.502], [8.275, 9.074, 13.192], [8.188, 0.898, 7.022], [1.486, 5.811, 5.373], [3.721, 0.86, 11.937], [0.147, 5.844, 11.888], [5.612, 6.841, 7.369], [10.018, 4.666, 8.632], [8.492, 3.066, 10.863], [9.776, 4.413, 13.986], [2.063, 1.444, 7.993], [8.784, 9.0, 10.543], [3.98, 1.221, 6.044], [5.26, 0.381, 6.615], [0.76, 6.857, 7.688], [5.217, 0.581, 8.215], [10.128, 4.132, 6.126], [8.543, 2.496, 7.348], [6.962, 6.324, 8.168], [1.515, 7.2, 6.282], [6.756, 0.891, 6.21], [4.861, 9.972, 9.324], [1.654, 6.139, 11.429], [9.716, 2.03, 11.158], [9.167, 9.645, 11.973], [9.312, 0.175, 6.048], [4.17, 0.276, 10.512], [8.081, 5.226, 12.281], [2.636, 5.055, 12.218], [3.102, 7.544, 6.496], [0.221, 9.303, 12.279], [4.951, 1.111, 12.98], [2.676, 10.212, 12.46], [6.253, 9.398, 9.928], [3.066, 1.97, 17.926], [1.544, 10.131, 10.11], [10.471, 1.656, 9.731], [6.587, 5.576, 9.511], [5.6, 2.438, 13.683], [1.259, 4.335, 6.086], [4.125, 8.691, 8.63], [1.727, 5.716, 9.878], [7.865, 5.227, 7.302], [2.407, 1.551, 6.362], [10.299, 0.343, 17.135], [9.476, 5.647, 12.972], [0.943, 5.465, 8.509], [9.067, 4.085, 7.381], [7.73, 9.147, 9.331], [10.115, 1.401, 14.575], [0.387, 9.993, 7.912], [8.622, 8.124, 14.468], [9.0, 0.734, 11.805], [1.448, 0.438, 5.667], [7.28, 6.518, 17.948], [3.048, 2.353, 11.73], [7.754, 7.709, 8.601], [0.187, 2.66, 12.305], [8.077, 10.421, 8.367], [7.425, 3.793, 11.85], [3.066, 3.584, 12.809], [0.643, 8.482, 5.729], [5.111, 9.277, 6.29], [0.287, 9.986, 6.289], [4.492, 8.036, 7.174], [2.027, 2.975, 5.629], [0.948, 0.635, 8.913], [1.867, 4.512, 7.589], [2.116, 3.074, 14.047], [8.284, 9.662, 24.089], [5.785, 6.004, 21.282], [4.403, 9.655, 25.575], [5.839, 2.857, 21.232], [10.035, 0.834, 21.54], [3.24, 4.371, 20.118], [2.729, 0.949, 16.705], [2.002, 6.123, 20.286], [8.558, 9.651, 21.974], [4.714, 7.951, 21.417], [0.449, 0.901, 25.186], [1.919, 9.416, 20.178], [7.168, 0.913, 23.806], [8.514, 6.218, 21.953], [0.782, 7.747, 19.957], [5.7, 0.908, 25.199], [7.368, 6.407, 20.029], [3.041, 6.146, 24.095], [9.854, 5.523, 17.734], [1.594, 9.648, 25.613], [8.631, 7.954, 20.024], [4.403, 6.15, 25.576], [3.3, 6.162, 21.988], [1.595, 6.146, 25.613], [8.502, 2.622, 21.893], [6.848, 6.162, 25.627], [1.598, 2.647, 25.612], [0.568, 6.033, 21.76], [4.453, 4.406, 23.611], [0.451, 7.899, 25.19], [4.449, 0.903, 23.614], [0.45, 4.399, 25.189], [1.921, 2.708, 20.427], [5.84, 9.755, 21.741], [4.406, 2.658, 25.568], [3.565, 1.432, 19.412], [7.522, 2.498, 19.993], [9.952, 7.819, 21.532], [1.962, 5.476, 18.115], [4.762, 0.954, 21.286], [0.44, 3.461, 16.098], [9.718, 4.418, 21.515], [9.696, 0.913, 23.602], [3.343, 2.532, 21.947], [9.7, 7.907, 23.606], [4.453, 7.898, 23.617], [9.653, 9.662, 25.56], [5.7, 4.408, 25.201], [8.286, 6.162, 24.094], [3.953, 3.175, 17.286], [7.171, 7.91, 23.809], [6.849, 2.66, 25.621], [6.846, 9.66, 25.618], [8.736, 0.825, 20.013], [4.604, 4.413, 21.56], [3.356, 9.813, 21.662], [1.922, 0.898, 23.798], [9.654, 6.156, 25.568], [0.576, 9.52, 21.761], [8.284, 2.663, 24.09], [3.039, 9.649, 24.096], [1.123, 0.84, 20.211], [7.356, 9.679, 20.275], [9.392, 8.937, 15.649], [9.698, 4.41, 23.605], [1.926, 7.897, 23.805], [7.171, 4.415, 23.81], [1.922, 4.398, 23.8], [0.593, 4.375, 19.898], [9.656, 2.658, 25.562], [5.702, 7.906, 25.204], [3.039, 2.65, 24.091], [8.334, 10.32, 16.623], [1.943, 9.355, 18.142], [5.761, 4.9, 16.035], [5.079, 5.635, 10.717], [6.299, 6.62, 16.467], [9.354, 2.962, 18.509], [1.683, 2.72, 18.347], [8.182, 4.106, 16.058], [6.854, 3.198, 16.541], [5.934, 3.954, 11.222], [5.149, 7.843, 16.461], [0.082, 4.017, 17.904], [8.164, 4.511, 20.141], [4.534, 3.663, 13.47], [6.55, 3.351, 18.296], [3.491, 5.03, 17.252], [3.284, 7.786, 20.044], [7.106, 10.061, 15.485], [5.581, 6.823, 11.949], [7.393, 7.249, 15.118], [6.093, 8.066, 19.938], [5.804, 2.253, 15.284], [3.195, 5.588, 15.685], [1.383, 10.052, 16.534], [4.714, 5.938, 18.093], [7.878, 1.624, 16.836], [0.488, 2.717, 21.823], [6.213, 0.848, 19.827], [7.723, 9.587, 18.078], [0.294, 2.924, 14.28]]}, "structure_after_r2SCAN": {"cell_angstrom": [10.5, 10.5, 31.0], "elements": "Si O O O O Si O Si O O O O O O O O Si O O O O Si Si O Si Si Si Si O O O O O O O O O Si O O O Si Si O O O Si O Si Si Si Si O O Si O O O O O O O Si Si O O Si Si O Si O O Hf O O O Hf O O Hf O Hf Hf Hf O O O Hf Hf Hf O O O O O O O O O O O Hf O Hf Hf O O O Hf Hf O Hf O Hf O O O O O Hf Hf O O O O O Hf O O O O Hf Hf O Hf O O O O O O O Hf Hf Mo O O Te Mo O O O Mo O O Mo O O O Mo O O O O O O O Te O O O O O Mo", "tags": "111110011001101000000000011101110111111111001001100110110110101100000001212111111121211212121212122122221121111111212222212221112212211122221222111111111111111111111111111111", "positions_angstrom": [[1.536, 9.342, 11.562], [6.918, 2.917, 13.015], [9.087, 6.876, 13.869], [1.9, 7.737, 11.541], [8.115, 9.132, 13.116], [8.188, 0.898, 7.022], [1.486, 5.811, 5.373], [3.593, 0.875, 11.857], [-0.139, 6.059, 11.774], [5.612, 6.841, 7.369], [10.018, 4.666, 8.632], [8.459, 3.108, 10.768], [9.515, 4.36, 13.665], [2.063, 1.444, 7.993], [8.785, 8.976, 10.53], [3.98, 1.221, 6.044], [5.26, 0.381, 6.615], [0.76, 6.857, 7.688], [5.217, 0.581, 8.215], [10.128, 4.132, 6.126], [8.543, 2.496, 7.348], [6.962, 6.324, 8.168], [1.515, 7.2, 6.282], [6.756, 0.891, 6.21], [4.861, 9.972, 9.324], [1.455, 6.163, 11.458], [9.646, 2.037, 11.068], [9.069, 9.697, 11.949], [9.312, 0.175, 6.048], [4.078, 0.287, 10.443], [7.777, 5.282, 12.055], [2.161, 4.977, 12.354], [3.102, 7.544, 6.496], [0.116, 9.425, 12.338], [4.851, 1.142, 12.84], [2.607, 10.214, 12.443], [6.253, 9.418, 9.942], [2.617, 1.858, 17.823], [1.471, 10.14, 10.129], [10.426, 1.664, 9.654], [6.491, 5.554, 9.476], [5.432, 2.494, 13.527], [1.259, 4.335, 6.086], [4.125, 8.691, 8.63], [1.66, 5.692, 9.915], [7.865, 5.227, 7.302], [2.407, 1.551, 6.362], [9.714, 0.411, 17.032], [9.171, 5.687, 12.8], [0.943, 5.465, 8.509], [9.067, 4.085, 7.381], [7.727, 9.15, 9.332], [9.904, 1.476, 14.526], [0.387, 9.993, 7.912], [8.228, 8.138, 14.403], [8.851, 0.765, 11.68], [1.448, 0.438, 5.667], [6.642, 6.651, 17.75], [2.872, 2.353, 11.655], [7.754, 7.709, 8.601], [0.142, 2.599, 12.2], [8.077, 10.421, 8.367], [7.283, 3.767, 11.669], [2.82, 3.558, 12.788], [0.643, 8.482, 5.729], [5.111, 9.277, 6.29], [0.287, 9.986, 6.289], [4.492, 8.036, 7.174], [2.027, 2.975, 5.629], [0.948, 0.635, 8.913], [1.867, 4.512, 7.589], [1.958, 2.93, 14.046], [7.597, 9.732, 23.912], [5.137, 6.05, 21.114], [3.716, 9.725, 25.398], [5.17, 2.916, 21.07], [9.337, 0.926, 21.346], [2.648, 4.423, 19.9], [2.115, 0.921, 16.602], [1.331, 6.227, 20.107], [7.878, 9.725, 21.784], [4.049, 7.987, 21.25], [-0.238, 0.97, 25.009], [1.268, 9.539, 20.007], [6.482, 0.983, 23.629], [7.837, 6.298, 21.773], [0.136, 7.855, 19.811], [5.014, 0.978, 25.023], [6.716, 6.45, 19.844], [2.354, 6.216, 23.918], [9.174, 5.653, 17.552], [0.907, 9.718, 25.436], [7.966, 8.007, 19.839], [3.716, 6.219, 25.4], [2.637, 6.209, 21.802], [0.909, 6.215, 25.437], [7.837, 2.681, 21.716], [6.162, 6.231, 25.45], [0.911, 2.716, 25.436], [-0.109, 6.131, 21.59], [3.766, 4.475, 23.435], [-0.236, 7.968, 25.014], [3.762, 0.973, 23.437], [-0.237, 4.468, 25.012], [1.26, 2.758, 20.249], [5.163, 9.792, 21.571], [3.719, 2.727, 25.392], [2.852, 1.234, 19.34], [6.835, 2.566, 19.851], [9.277, 7.915, 21.357], [1.318, 5.58, 18.012], [4.098, 0.984, 21.162], [0.109, 3.693, 15.91], [9.089, 4.499, 21.341], [9.009, 0.982, 23.425], [2.654, 2.612, 21.761], [9.014, 7.976, 23.43], [3.766, 7.967, 23.44], [8.966, 9.731, 25.383], [5.013, 4.478, 25.025], [7.6, 6.231, 23.918], [3.747, 2.906, 17.37], [6.484, 7.979, 23.632], [6.162, 2.729, 25.445], [6.159, 9.729, 25.442], [8.046, 0.9, 19.81], [3.956, 4.483, 21.394], [2.666, 9.873, 21.546], [1.236, 0.968, 23.621], [8.968, 6.226, 25.391], [-0.094, 9.64, 21.564], [7.598, 2.732, 23.914], [2.352, 9.719, 23.919], [0.385, 0.951, 19.941], [6.67, 9.73, 20.084], [8.918, 8.878, 15.675], [9.011, 4.48, 23.429], [1.24, 7.966, 23.628], [6.484, 4.484, 23.634], [1.236, 4.467, 23.623], [0.017, 4.452, 19.763], [8.97, 2.728, 25.385], [5.015, 7.975, 25.027], [2.352, 2.719, 23.914], [7.813, 10.363, 16.577], [1.267, 9.322, 17.955], [5.519, 4.912, 15.761], [4.728, 4.846, 9.94], [5.777, 6.65, 16.211], [9.066, 3.051, 18.295], [1.434, 3.0, 18.107], [7.913, 3.901, 15.845], [6.488, 3.231, 16.419], [5.856, 3.588, 10.877], [4.393, 7.594, 16.197], [-0.381, 4.264, 17.684], [7.584, 4.572, 19.968], [4.351, 3.698, 13.286], [6.169, 3.584, 18.152], [2.902, 4.692, 17.474], [2.637, 7.883, 19.876], [6.789, 10.274, 15.22], [4.367, 6.129, 11.118], [6.812, 7.458, 14.897], [5.434, 8.101, 19.785], [5.529, 2.265, 15.13], [2.742, 5.0, 15.829], [0.747, 10.058, 16.371], [4.2, 5.66, 18.053], [7.298, 1.606, 16.987], [-0.169, 2.782, 21.642], [5.526, 0.915, 19.677], [6.99, 9.553, 17.889], [0.11, 2.97, 14.164]]}, "run_times": ["melt and quench of 2 cells with the learned potential PET-MAD, 64 runs (174 atoms): 2,649 to 7,517 s each on 4 vCPUs (AMD EPYC, Intel Xeon).", "r²SCAN relaxation, 128 runs (174 atoms): 119 to 996 s each on 16 vCPUs (AMD EPYC, Intel Xeon).", "HSE06 single point, 4 runs (174 atoms): 611 to 1,104 s each on 16 vCPUs (AMD EPYC, Intel Xeon)."]}